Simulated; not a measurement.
{"formula": "Y2Ni7", "space_group": "R-3m", "property": "magnetocrystalline anisotropy and orbital moments", "method": {"name": "r²SCAN with spin–orbit coupling, in the projected form, by second variation, summed by tetrahedra, without the spins' canting", "program": "dft", "known_error": "On 20 ferromagnetic metals in our tests, given their measured structures and orders, it had the measured easy direction for 16 and the anisotropy constant within a factor of two for 10, but another order can reverse its sign. r²SCAN has no unique form for spins that can tilt. On 60 random magnets with small cells, in the DFT code but with smearing, older PAW data and coarser k-meshes, the spin–orbit part in its multicollinear form, which we trust less, differed from the projected form's by a median of 21%, and had the other sign for 6."}, "notes": ["The anisotropy is for 0 K, and includes the dipolar energy. We haven't tested the orbital moments against measurements.", "An element's sites are numbered as they come in the structure."], "caution": "Some of these results are doubtful; see the notes after them.", "values": {"anisotropy_constant_MJ_per_m3": -0.024, "anisotropy_energy_meV_per_magnetic_atom": -0.0029, "easy_plane_at_right_angles_to": "c", "direction_is_clear_of_the_k_point_error": false, "spin_magnetisation_T": 0.17, "orbital_moments_μB": {"spins along c": {"Y1": -0.002, "Y2": -0.004, "Ni1": 0.012, "Ni2": 0.02, "Ni3": 0.019, "Ni4": 0.036, "Ni5": 0.019}, "spins along a": {"Y1": -0.003, "Y2": -0.004, "Ni1": 0.01, "Ni2": 0.028, "Ni3": 0.028, "Ni4": 0.032, "Ni5": 0.019}}}, "measured": ["Measured: saturation moment per atom 0.06244 μB (3-layer polytype, polycrystal, 5 K, magnetisation to 9 T)."], "structure": {"cell": {"a": 4.898, "c": 35.906}, "sites": [["Y", "6c", 0, 0, 0.3531], ["Y", "6c", 0, 0, 0.4495], ["Ni", "3a", 0, 0, 0], ["Ni", "6c", 0, 0, 0.1119], ["Ni", "6c", 0, 0, 0.2217], ["Ni", "9d", 0.5, 0, 0.5], ["Ni", "18h", 0.1664, 0.8336, 0.7241]], "relaxed_in": "r²SCAN", "starting_structure": "a calculated one from the Materials Project"}, "ground_state": {"method": "r²SCAN", "program": "dft", "energy_above_hull_meV_per_atom": 0, "magnetic_order": "ferromagnetic", "kind_of_order_is_decided_in_this_method": false}, "notes_on_the_results": {"notes": ["Spin–orbit coupling is added to the collinear state by second variation. In r²SCAN the spin moments within atomic spheres are Y1 −0.06, Y2 −0.06, Ni1 0.18, Ni2 0.34, Ni3 0.34, Ni4 0.48, Ni5 0.28 μB.", "The spins come out lying in the plane at right angles to c. Along c they cost 0.0029 meV per magnetic atom more, so K = −0.0239 MJ/m³, to within about 0.0388 from the k-points and how they are summed. K is too near its error, so which direction is easier isn't settled.", "In meV per magnetic atom, the energy along a less that along c is made of +0.0062 from spin–orbit coupling in second variation with smearing, −0.0093 from removing the smearing and +0.0002 from the dipolar fields between the atoms (without a sample's shape). Half the change in each element's spin–orbit energy is Y +0.0004, Ni +0.0061. That splits what two elements cause together equally between them, and would add up to the first part if second order were exact. The shares leave out what removing the smearing adds, so they are at best a rough guide to which element causes the anisotropy.", "Orbital moments are means over a site's atoms, projected on orthogonalised (Löwdin) atomic orbitals, in second variation, and positive where parallel to the atom's spin.", "The anisotropy field 2|K|/M would be 0.360 T, but no field, magnetic hardness or energy product is given as a value, since K's sign isn't settled.", "The dipolar part is summed over the spin density of the run without spin–orbit coupling. It leaves out each atom's field on itself, taking an atom to be all the points that lie nearest to it.", "In its projected form, r²SCAN sees the spin density only along the direction that is being tested, so a tilt of the spins away from that direction has no exchange field. Symmetry lets the spins cant when they lie along some of these directions. The projected form leaves out the energy of that canting, which can exceed the whole anisotropy, and reverse its sign.", "The finest k-mesh has 1,600 points. The directions' energies are summed on it by tetrahedra, which have no smearing but converge more slowly with the k-mesh. The density, the spin and orbital moments and the elements' shares have a Gaussian smearing of 0.1 eV. The PAW data and the cutoff, of 528 eV, are the defaults of the DFT code.", "The remaining notes are on the crystal's structure and ground state.", "DFT often gives a metal weak moments that the real one lacks, so this one's may not be real."]}, "run_times": {"this_property": ["r²SCAN single point (18 atoms, 200 k-points, spin-polarised): 20 s on 8 vCPUs (Intel Xeon).", "NumPy and SciPy, dipolar sum over the spin density: 6 s on 8 vCPUs (Intel Xeon).", "r²SCAN single point with force-theorem magnetic anisotropy, continued from the converged state, 2 runs (18 atoms, 200 k-points, spin-polarised): 66 s and 3.7 min (1,600-point k-mesh for the non-self-consistent bands) on 8 vCPUs (Intel Xeon).", "Together these used 42 vCPU-minutes."]}}